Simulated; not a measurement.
{"formula": "Al2Si2O7", "space_group": "C2/m", "property": "point defect", "of": {"defect": "O vacancy", "site": ["O", "2c", 0, 0, 0.5]}, "method": {"name": "HSE06 supercell at one k-point, with the atoms held where r²SCAN left them after a search in PBEsol, and corrected for its size", "program": "VASP 6.6.1, with our DFT code for the band gap and the permittivities, and pydefect 0.10.1 for the correction", "known_error": "Seven anion vacancies' levels were 0.5 eV from measured ones on average."}, "notes": ["Charges from +2 to 0 were calculated, in a supercell of 88 atoms whose images lie 9.7 Å apart. There, at one mean-value k-point, away from Γ, VASP relaxed nine defect structures with PBEsol, and then, with r²SCAN, the best at each charge that the defect held. A relaxation stops, often at its first step in the second functional, once it is predicted to gain under 4 meV more in the first or 8 meV in the second, and that gain is counted. One that runs out of steps may have up to 50 meV left. The size correction (after Kumagai and Oba) uses a static permittivity of 7.7 to 18.7 by axis. Of three sites it is on the one that is lowest at a charge of +2, by 0.34 and 1.15 eV in PBEsol. Its other charges were started only there, and on another site its levels may differ.", "The remaining notes are on the crystal's structure and ground state.", "The gap in r²SCAN is typically 20 to 30% too narrow, by our tests."], "caution": "Some of these results are doubtful; see the notes after them.", "structure": {"cell": {"a": 6.014, "b": 7.963, "c": 4.63, "beta": 104.07}, "sites": [["Al", "4g", 0, 0.3137, 0], ["Si", "4i", 0.233, 0, 0.4004], ["O", "2c", 0, 0, 0.5], ["O", "4i", 0.413, 0, 0.7333], ["O", "8j", 0.2307, 0.1702, 0.2038]], "relaxed_in": "r²SCAN", "starting_structure": "a calculated one from the Open Quantum Materials Database"}, "values": {"host_band_gap_eV": 7.29, "stable_charges": [2, 0], "further_charges_may_be_stable": true, "transition_levels": [{"charges": "+2/0", "above_valence_band_eV": 3.93, "below_conduction_band_eV": 3.36}]}, "ground_state": {"method": "r²SCAN", "program": "our DFT code", "energy_above_hull_meV_per_atom": 81, "magnetic_order": "none"}, "notes_on_the_results": {"notes": ["The perfect crystal gains by a distortion that a defect or a carrier set off in another calculation, so it is probably unstable at 0 K, and these numbers are for the undistorted form.", "VASP then ran HSE06 on three of the defect's structures and on the perfect cell, with the atoms held. Those are the states that were stable in r²SCAN or might become so, and the hybrid hasn't tested any other charge. The valence-band top is the perfect cell's highest level, moved by r²SCAN's step from its k-point to the true top, and the gap of 7.3 eV is HSE06's by our DFT code.", "As the Fermi level rises through the gap, the defect's charge goes from +2 to 0. (+2/0) lies 3.93 eV above the valence-band top and 3.36 eV below the conduction-band bottom. It takes more than one electron at once (negative U), and there the charge +1 lies 1.09 eV higher. No negative state was found to be stable in the gap.", "Counting from the valence-band top, the study from r²SCAN's energies, in the same gap, has (+2/0) at 3.90 eV.", "At a charge of +2, its 2 nearest Si (at first 1.58 Å away) move about 0.25 Å outwards. At a charge of 0, its 2 nearest Si (at first 1.58 Å away) move about 0.4 Å inwards.", "No run was made at a negative charge, since the search stops where PBEsol shows no level of the defect's own for more electrons, so such a state isn't ruled out.", "HSE06 often makes so wide a gap too narrow, by a few tenths of an eV or, in the widest, by over 2 eV, so levels may lie further from one edge or both than is given, and one just inside the true gap may be missed.", "The remaining notes are on the crystal's structure and ground state.", "Another structure of this formula, one from the Materials Project in space group C2/c, lies 73 meV per atom below the crystal."]}, "run_times": {"this_property": ["Our DFT code, r²SCAN single point (11 atoms, 80 k-points): 5 s on 4 vCPUs (AMD EPYC).", "Our DFT code, HSE06 single point with band energies (11 atoms, 48 k-points, bands at 1 k-point): 17 s on 16 vCPUs (AMD EPYC).", "Our DFT code, r²SCAN single point with band energies (11 atoms, 192 k-points, bands at 4 k-points): 8 s on 4 vCPUs (AMD EPYC).", "Our DFT code, r²SCAN DFPT Γ-point phonons, permittivity and Born charges with their ground state (11 atoms, 80 k-points, further k-points of its own for the field's response): 12 s on 16 vCPUs (AMD EPYC).", "pydefect, finite-size charge corrections, 10 runs: 2 to 3 s each on 4 vCPUs (AMD EPYC), summing to 27 s.", "Its runs, timed or not, include those on the perfect crystal, and the semilocal search for the defect's structures."]}}